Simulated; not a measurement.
{"formula": "Hf6MnP2", "space_group": "P-62m", "property": "electric field gradients and quadrupole couplings", "method": {"name": "r²SCAN", "program": "dft", "known_error": "In our tests on 74 crystals, none a known magnet or with a U, 83 quadrupole couplings lay typically 10% from the measured ones, but small ones can be far off, and in four salts with nearly degenerate d orbitals Fe's Mössbauer splittings were mostly 1.6 to 3 times too large."}, "notes": ["The gradients are for atoms at rest. Vzz is the tensor's principal value of largest size. A coupling is the size of eQVzz/h, for the isotope's tabulated quadrupole moment Q (Stone, IAEA, INDC(NDS)-0833, 2021). A site's number counts its element's sites in the structure's order.", "Spin–orbit coupling is left out, which can move the gradients at and beside Hf. In our tests it moved some heavy elements' by next to nothing, and Bi's in Bi₂Se₃ by over half.", "The gradients are those of the magnetic state, whose order, uneven filling of the orbitals or slight distortion can give a site a gradient or an asymmetry that the structure's symmetry forbids. Where it makes a site's atoms differ, the largest is given. An NQR line leaves out the hyperfine field of that order, which would split it.", "The remaining notes are on the crystal's structure and ground state.", "r²SCAN can give a metal moments that are too large, or that the real one lacks, and can choose the wrong order."], "caution": "Some of these results are doubtful; see the notes after them.", "values": {"sites": {"Hf1": {"Vzz_1e21_V_per_m2": -20.2, "asymmetry": 0.21, "isotope": "177Hf", "quadrupole_coupling_size_MHz": 1650, "highest_NQR_line_MHz": 352}, "Hf2": {"Vzz_1e21_V_per_m2": -6.5, "asymmetry": 0.27, "isotope": "177Hf", "quadrupole_coupling_size_MHz": 529, "highest_NQR_line_MHz": 113}, "Mn": {"Vzz_1e21_V_per_m2": 3.19, "asymmetry": 0.02, "Vzz_axis": "along c", "isotope": "55Mn", "quadrupole_coupling_size_MHz": 25.4, "highest_NQR_line_MHz": 7.62}, "P": {"Vzz_1e21_V_per_m2": -0.3, "asymmetry": 0.17}}}, "structure": {"cell": {"a": 7.247, "c": 3.6}, "sites": [["Hf", "3f", 0.4131, 0, 0], ["Hf", "3g", 0.7472, 0, 0.5], ["Mn", "1a", 0, 0, 0], ["P", "2d", "1/3", "2/3", 0.5]], "relaxed_in": "r²SCAN", "starting_structure": "a calculated one from the Alexandria database"}, "ground_state": {"method": "r²SCAN", "program": "dft", "energy_above_hull_meV_per_atom": 91, "magnetic_order": "antiferromagnetic"}, "notes_on_the_results": {"notes": ["By Löwdin's projections, Mn's d orbitals hold 5.83 electrons, and dxy + dx²−y² − (dxz + dyz)/2 − dz² is −0.08, with z along the axis of Vzz. These counts move charge from anions to cations, so they compare only between sites with like neighbours, and to about 0.03 electron. A positive imbalance makes Vzz more positive, but uneven p orbitals, which aren't counted, often outweigh it.", "At Hf1, Hf2 and P, a coarser mesh of k-points may change the gradient by up to a quarter, or by 0.04 × 10²¹ V/m² where it is small."]}, "run_times": {"this_property": ["r²SCAN single point with electric field gradients, 2 runs (18 atoms, spin-polarised): 2.6 min (270 k-points) and 3.2 min (588 k-points) on 16 vCPUs.", "r²SCAN single point (18 atoms, 336 k-points, spin-polarised): 2.8 min on 16 vCPUs (AMD EPYC).", "Together these used 2.3 vCPU-hours."]}}